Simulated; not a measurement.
{"formula": "MgVPt6", "space_group": "P4/mmm", "property": "magnetocrystalline anisotropy and orbital moments", "method": {"name": "r²SCAN with spin–orbit coupling, in the projected form, by second variation, summed by tetrahedra", "program": "dft", "known_error": "On 20 ferromagnetic metals in our tests, given their measured structures and orders, it had the measured easy direction for 16 and the anisotropy constant within a factor of two for 10, but another order can reverse its sign. r²SCAN has no unique form for spins that can tilt. On 60 random magnets with small cells, in the DFT code but with smearing, older PAW data and coarser k-meshes, the spin–orbit part in its multicollinear form, which we trust less, differed from the projected form's by a median of 21%, and had the other sign for 6. In the projected form, second variation came within 10% of self-consistent runs for 56 of the 58 of those that had both."}, "notes": ["In the calculated order, spins are parallel out to 5.52 Å, and opposed in 1/3 of the V–V pairs at 7.81 Å and in half at 8.74 Å. The real crystal's pattern can be another.", "With so heavy an element, second variation can be a third off a self-consistent result.", "The anisotropy is for 0 K, and includes the dipolar energy. We haven't tested the orbital moments against measurements.", "An element's sites are numbered as they come in the structure.", "The remaining notes are on the crystal's structure and ground state.", "r²SCAN can give a metal moments that are too large, or that the real one lacks, and can choose the wrong order."], "structure": {"cell": {"a": 3.906, "c": 7.817}, "sites": [["Mg", "1a", 0, 0, 0], ["V", "1b", 0, 0, 0.5], ["Pt", "1c", 0.5, 0.5, 0], ["Pt", "1d", 0.5, 0.5, 0.5], ["Pt", "4i", 0, 0.5, 0.2572]], "relaxed_in": "r²SCAN", "starting_structure": "a calculated one from the Alexandria database"}, "values": {"anisotropy_constant_MJ_per_m3": 1.97, "anisotropy_energy_meV_per_magnetic_atom": 1.5, "easy_axis": "c", "direction_is_clear_of_the_k_point_error": true, "orbital_moments_μB": {"spins along c": {"V": 0.067, "Pt2": 0.055, "Pt3": 0.027}, "spins along a": {"V": 0.053, "Pt2": 0.037, "Pt3": 0.017}}}, "ground_state": {"method": "r²SCAN", "program": "dft", "energy_above_hull_meV_per_atom": 0, "magnetic_order": "antiferromagnetic"}, "notes_on_the_results": {"notes": ["Spin–orbit coupling is added to the collinear state by second variation. In r²SCAN the spin moments within atomic spheres are V ±1.24, Pt2 ±0.07, Pt3 ±0.04 μB.", "The easy axis is c. Spins at right angles to it, along a, cost 1.47 meV per magnetic atom more, so K = 1.97 MJ/m³, to within about 0.09 from the k-points and how they are summed.", "In meV per magnetic atom, the energy along a less that along c is made of +1.41 from spin–orbit coupling in second variation with smearing, +0.06 from removing the smearing and −0.01 from the dipolar fields between the atoms (without a sample's shape). Half the change in each element's spin–orbit energy is Mg +0.00, V −0.15, Pt +1.81. That splits what two elements cause together equally between them, and would add up to the first part if second order were exact.", "Orbital moments are means over a site's atoms, projected on orthogonalised (Löwdin) atomic orbitals, in second variation, and positive where parallel to the atom's spin.", "The dipolar part is summed over the spin density of the run without spin–orbit coupling. It leaves out each atom's field on itself, taking an atom to be all the points that lie nearest to it.", "In its projected form, r²SCAN sees the spin density only along the direction that is being tested, so a tilt of the spins away from that direction has no exchange field.", "The finest k-mesh has 1,600 points. The directions' energies are summed on it by tetrahedra, which have no smearing but converge more slowly with the k-mesh. The density, the spin and orbital moments and the elements' shares have a Gaussian smearing of 0.1 eV. The PAW data and the cutoff, of 627 eV, are the defaults of the DFT code."]}, "run_times": {"this_property": ["r²SCAN single point (16 atoms, 200 k-points, spin-polarised): 29 s on 8 vCPUs (Intel Xeon).", "NumPy and SciPy, dipolar sum over the spin density: 6 s on 8 vCPUs (Intel Xeon).", "r²SCAN single point with force-theorem magnetic anisotropy, continued from the converged state (16 atoms, 200 k-points, 1,600-point k-mesh for the non-self-consistent bands, spin-polarised): 5.9 min on 8 vCPUs (Intel Xeon).", "Together these used 52 vCPU-minutes."]}}